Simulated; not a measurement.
{"formula": "Cu6Sn5", "space_group": "C2/c", "property": "orbital make-up of the electronic states", "method": {"name": "r²SCAN, with Löwdin's projections of the states", "program": "our DFT code", "known_error": "In our tests on 61 crystals, our DFT code and VASP agreed within 0.05 eV on a centre and 1 point on a share nine times in ten, but another choice of orbitals often changes a share by 10 to 60% of itself, and typically moves a centre by 0.1 eV, or by 0.3 for an early metal's d and 0.7 for a metal's p."}, "notes": ["Our DFT code projects the states on free atoms' orbitals, made orthogonal by Löwdin's method, and our own script averages over energy, so counts and shares are approximate.", "A shell's centre is the mean energy of the middle 80% of its filled states, over all its element's atoms, and its marks are the means around their 10% and 90% points. Its count includes its share of the bonds, so a formally empty shell has one too.", "Energies are from the Fermi level, and states are counted down to −12 eV, or −17 for Sn 5s and Sn 5p. A shell may have gaps between its marks, so its centre is a mean and needn't be a level. Weight in a distant band can pull a mark far out, and the centre too.", "Densities of states are of both spins, and are converged to about 5%, except beside narrow peaks and in dips. Those at the Fermi level are averaged over about 0.1 eV, so beside a steep edge they take in its tail.", "The rest of the states lies in shells that aren't named, such as most elements' outer s, or in no orbital, as between the atoms. Most metals' empty p shells aren't projected on, so their neighbours' counts and shares take in part of that weight.", "These states are calculated without spin–orbit coupling, which would split Sn 5p.", "The remaining notes are on the crystal's structure and ground state.", "r²SCAN puts grey tin, the reference for Sn, about 0.1 eV per atom too far below white tin, the metal (against the real difference in Mehl et al., arXiv:2010.07168). So a metal's formation energy can be about 0.1 eV too high for each Sn atom, as our fit to measured intermetallics also finds, with a wide scatter. That changes its energy above the hull only where elemental Sn is a competing phase."], "structure": {"cell": {"a": 10.985, "b": 7.276, "c": 9.831, "beta": 98.58}, "sites": [["Cu", "4a", 0, 0, 0], ["Cu", "4e", 0, 0.1613, 0.25], ["Cu", "8f", 0.1013, 0.4749, 0.2034], ["Cu", "8f", 0.1938, 0.0047, 0.8914], ["Sn", "4e", 0, 0.801, 0.25], ["Sn", "8f", 0.1081, 0.3373, 0.4706], ["Sn", "8f", 0.2137, 0.1556, 0.1429]], "relaxed_in": "r²SCAN", "starting_structure": "a measured one from the Crystallography Open Database"}, "values": {"filled_shells": {"Cu 3d": {"electrons_per_atom": 9.7, "centre_eV": -3.64, "lower_mark_eV": -4.7, "upper_mark_eV": -2.6}, "Sn 5s": {"electrons_per_atom": 1.6, "centre_eV": -7.42, "lower_mark_eV": -10.2, "upper_mark_eV": -1.9}, "Sn 5p": {"electrons_per_atom": 2.9, "centre_eV": -3.56, "lower_mark_eV": -7.6, "upper_mark_eV": -0.8}}, "states_at_the_fermi_level_per_eV_per_atom": 0.3, "mean_states_per_eV_per_atom_in_ranges_from_the_fermi_level": {"−1.5 to 0 eV": 0.35, "−0.3 to 0 eV": 0.32, "0 to 0.3 eV": 0.32, "0 to 1.5 eV": 0.32}, "shares_at_the_fermi_level_percent": {"Sn 5p": 55, "Cu 3d": 17, "Sn 5s": 15, "the rest": 13}, "states_at_the_fermi_level_per_eV_per_atom_of_its_element": {"Cu 3d": 0.093, "Sn 5s": 0.1, "Sn 5p": 0.37}}, "ground_state": {"method": "r²SCAN", "program": "our DFT code", "energy_above_hull_meV_per_atom": 19, "magnetic_order": "none"}, "notes_on_the_results": {"notes": ["Within 1.5 eV of the Fermi level the density of states, per eV and atom and averaged over about 0.1 eV, is highest (0.49) at the lower end of that range. Within 1.5 eV of the Fermi level it is lowest (0.27) at +0.90 eV."]}, "run_times": {"this_property": ["Our DFT code, r²SCAN single point with density of states (22 atoms, 144 k-points, 847-point k-mesh for the density of states): 2.0 min on 16 vCPUs (AMD EPYC)."]}}